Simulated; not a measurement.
{"formula": "Lu5GaS9", "space_group": "P-1", "property": "point defect", "of": {"defect": "S vacancy", "site": ["S", "2i", 0.0869, 0.9819, 0.8147]}, "method": {"name": "r²SCAN supercell at one k-point, searched from several starting structures in PBEsol, corrected for its size, and set against HSE06's band edges", "program": "VASP 6.6.1, with our DFT code for the band edges and the permittivity, and pydefect 0.10.1 for the correction", "known_error": "Seven anion vacancies' levels were 0.6 eV from measured ones on average; formation energies were 0.5 eV off for Schottky and Frenkel pairs, nearly all in halides, and a like calculation of neutral oxygen vacancies was 0.8 eV off."}, "notes": ["The remaining notes are on the crystal's structure and ground state.", "The gap in r²SCAN is typically 20 to 30% too narrow, by our tests."], "caution": "Some of these results are doubtful; see the notes after them.", "structure": {"cell": {"a": 7.745, "b": 10.045, "c": 10.147, "alpha": 106.29, "beta": 100.27, "gamma": 101.86}, "sites": [["Lu", "2i", 0.0358, 0.1891, 0.4565], ["Lu", "2i", 0.1375, 0.8537, 0.2227], ["Lu", "2i", 0.2486, 0.4896, 0.0101], ["Lu", "2i", 0.3097, 0.8218, 0.8782], ["Lu", "2i", 0.361, 0.1575, 0.7668], ["Ga", "2i", 0.3772, 0.5978, 0.4747], ["S", "2i", 0.0484, 0.6678, 0.9572], ["S", "2i", 0.0869, 0.9819, 0.8147], ["S", "2i", 0.1396, 0.3217, 0.7359], ["S", "2i", 0.1884, 0.6634, 0.6097], ["S", "2i", 0.2324, 0.0038, 0.4942], ["S", "2i", 0.3258, 0.3508, 0.3996], ["S", "2i", 0.3493, 0.6766, 0.2794], ["S", "2i", 0.418, 0.9923, 0.1545], ["S", "2i", 0.4801, 0.3338, 0.0393]], "relaxed_in": "r²SCAN", "starting_structure": "a measured one from the Crystallography Open Database"}, "values": {"host_band_gap_eV": 2.76, "stable_charges": [2, 1, 0], "further_charges_may_be_stable": true, "transition_levels": [{"charges": "+2/+1", "above_valence_band_eV": 1.77, "below_conduction_band_eV": 0.98}, {"charges": "+1/0", "above_valence_band_eV": 2.46, "below_conduction_band_eV": 0.3}], "formation_energy_with_fermi_level_at_valence_band_top_eV": {"+2": -0.1, "+1": 1.68, "0": 4.13}, "formation_energy_with_fermi_level_in_mid_gap_eV": 2.66, "growth_for_these_energies": {"favours_the_defect": "most", "chemical_potentials_from_elements_at_0_K_eV": {"S": -0.97}, "in_equilibrium_with": ["solid Lu₂S₃ (structure by analogy)", "solid GaS from the Materials Project"]}, "opposite_growth": {"chemical_potentials_from_elements_at_0_K_eV": {"S": 0.0}, "in_equilibrium_with": ["elemental S"], "adds_to_formation_energy_eV": 0.97}, "unpaired_electrons": {"+2": 0, "+1": 1, "0": 0}, "capture_of_a_carrier": {"charge_before": 1, "captures": "hole", "zero_phonon_line_eV": 1.77, "relaxation_energy_eV": 0.71, "mean_phonon_energy_meV": 21, "huang_rhys_factor": 33.7, "classical_barrier_to_nonradiative_capture_eV": 0.4, "emission_peak_if_radiative_eV": 1.07, "emission_width_at_300_K_eV": 0.46}}, "ground_state": {"method": "r²SCAN", "program": "our DFT code", "energy_above_hull_meV_per_atom": 0, "magnetic_order": "none"}, "notes_on_the_results": {"notes": ["Charges from +2 to 0 were calculated, in a supercell of 60 atoms whose images lie 11.4 Å apart. There, at one mean-value k-point, away from Γ, VASP relaxed eight defect structures with PBEsol, and then, with r²SCAN, the best at each charge that the defect held. A relaxation stops, often at its first step in the second functional, once it is predicted to gain under 4 meV more in the first or 8 meV in the second, and that gain is counted. One that runs out of steps may have up to 50 meV left. The size correction (after Kumagai and Oba) uses a static permittivity of 12.2 to 13.5 by axis. Of three sites it is on the one that is lowest at a charge of +2, by 0.00 and 0.12 eV in PBEsol. Its other charges were started only there, and on another site its levels may differ. Of the nine sites that S has, only three were calculated.", "Aligned by the mean electrostatic potential, HSE06's valence-band top lies 0.39 eV below r²SCAN's, and its conduction-band bottom 0.20 eV above r²SCAN's, whose gap is 2.17 eV with the supercell's settings. Unless it is said below, a deep level stays put while those edges move, so its depth changes by that edge's shift.", "At a charge of +2, its 4 nearest Lu (at first 2.68 to 2.70 Å away) move about 0.3 Å outwards. At a charge of +1, with one unpaired electron and 71% of the atoms' spin on four Lu, its 4 nearest Lu (at first 2.68 to 2.70 Å away) move about 0.15 Å outwards. At a charge of 0, its 4 nearest Lu (at first 2.68 to 2.70 Å away) move by under 0.05 Å on average.", "At a charge of +1 the defect can capture a hole from the valence-band top, which frees 1.77 eV. The atoms then move, by 5.6 amu^½ Å in mass-weighted distance, and give 0.71 eV to phonons, so the emission peaks at 1.07 eV. Of that relaxation, 0.18 eV is the correction for the cell's size, mostly for the ions' polarisation beyond it. The motion and its forces are only those within the cell. By the forces that set off that motion, the phonons' mean energy is 21 meV, and so the Huang–Rhys factor is 34. That makes the band 0.29 eV wide at half its height in the cold, and 0.46 eV at 300 K. The two states' parabolas cross 0.40 eV up, which is the classical barrier to capture without light. Any error in HSE06's gap passes into these energies. Stiff modes rule the phonons' mean energy, so the Huang–Rhys factor is a lower bound. In our tests in GaN, this method's emission peaks were 0.15 to 0.9 eV too low.", "No run was made at a negative charge, since the search stops where PBEsol shows no level of the defect's own for more electrons, so such a state isn't ruled out.", "With the Fermi level less than 0.05 eV above the valence-band top its energy is below zero, so it would form until it had pushed the Fermi level back.", "HSE06 often makes so wide a gap too narrow, by a few tenths of an eV or, in the widest, by over 2 eV, so levels may lie further from one edge or both than is given, and one just inside the true gap may be missed. The edges' error also passes into the formation energies of charged states, and of those with a shallow or localised carrier."]}, "run_times": {"this_property": ["Our DFT code, r²SCAN single point (30 atoms, 12 k-points): 46 s on 4 vCPUs (Intel Xeon).", "Our DFT code, HSE06 single point (30 atoms, 12 k-points): 3.4 min on 32 vCPUs (Intel Xeon).", "Our DFT code, r²SCAN single point with band energies (30 atoms, 36 k-points, bands at 4 k-points): 12 s on 16 vCPUs (AMD EPYC).", "Our DFT code, r²SCAN DFPT Γ-point phonons, permittivity and Born charges with their ground state (30 atoms, 36 k-points, further k-points of its own for the field's response): 5.4 min on 16 vCPUs (AMD EPYC).", "pydefect, finite-size charge corrections, 10 runs: 2 to 3 s each on 4 vCPUs (AMD EPYC), summing to 25 s.", "Its runs, timed or not, include those on the perfect crystal, and any on an element, but not those behind its hull of competing phases."]}}